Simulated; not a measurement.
{"formula": "Na3TmY2S6", "space_group": "C2/m", "property": "refractive index and optical absorption", "method": {"name": "r²SCAN by independent particles, moved to HSE06's gap, without excitons, local fields, phonons or spin–orbit coupling", "program": "our DFT code", "known_error": "We have no test with 4f electrons held in the core, and in our tests on 54 other crystals with direct gaps over 1.2 eV, it missed the refractive index measured below the gap by 3% on average."}, "notes": ["The 4f electrons of Tm are held in the core, so every transition from or to them is missing, and the real crystal can absorb light below these onsets.", "The onsets share the error of HSE06's gap. In our tests on six semiconductors with 4f electrons in the core, HSE06's gap was narrower than the measured one, mostly an edge of absorption, by 0.35 eV on average and by up to 0.6.", "Coordinates of k are in the reciprocal axes of the conventional cell.", "The remaining notes are on the crystal's structure and ground state.", "Tm is calculated as trivalent, with its 4f electrons held in the core, so their moment and levels are left out. Its PAW file is pslibrary's, regenerated with an added f projector that was set by agreement with VASP.", "Tm's empty 4f level may really lie below the conduction band, and narrow the gap.", "The gap in r²SCAN is usually too narrow, unless a real 4f level lies inside it."], "structure": {"cell": {"a": 6.849, "b": 11.865, "c": 6.998, "beta": 109.05}, "sites": [["Na", "2a", 0, 0, 0], ["Na", "4g", 0, 0.3331, 0], ["Tm", "2d", 0, 0.5, 0.5], ["Y", "4h", 0, 0.1666, 0.5], ["S", "4i", 0.2462, 0, 0.7271], ["S", "8j", 0.2406, 0.3352, 0.7275]], "relaxed_in": "r²SCAN", "starting_structure": "a calculated one from the Alexandria database"}, "values": {"refractive_index_at_long_wavelengths": 2.2, "electronic_permittivity": 4.83, "refractive_index_at_589_nm": 2.3, "refractive_index_at_589_nm_by_polarisation": {"perpendicular to the ab plane": 2.21, "along a": 2.34, "along b": 2.34}, "birefringence_at_long_wavelengths": 0.106, "birefringence_at_589_nm": 0.13, "abbe_number": 16, "onset_of_direct_absorption_at_1_per_μm_eV": 4.13, "onset_above_band_gap_eV": 0.86, "onset_of_direct_absorption_at_10_per_μm_eV": 4.18, "direct_absorption_at_589_nm_per_μm": 0, "efficiency_of_an_ideal_solar_cell_0.5_μm_thick_by_direct_absorption_percent": 0.0}, "ground_state": {"method": "r²SCAN", "program": "our DFT code", "energy_above_hull_meV_per_atom": 0, "magnetic_order_without_4f_moments": "none"}, "notes_on_the_results": {"notes": ["Every transition is moved up by 0.58 eV, which makes the least direct gap 3.65 eV, as in HSE06. The band gap in HSE06 is 3.27 eV, and without phonons nothing is absorbed between the two.", "The transition across r²SCAN's least direct gap, at a point near k = (0, 0.86, 0.01), is forbidden or nearly so: its Kane energy 2|p|²/m is under 0.01 eV. The first transition at that point whose mean Kane energy is 1 eV or more lies 0.60 eV higher.", "Direct absorption that is under 1 per μm, but can still matter in a thick piece, begins at the least direct gap of 3.65 eV.", "The polarisations' onsets lie close together: their spread, from where one reaches 1 per μm to where all do, is 0.01 eV.", "Up to 11 eV, the mean ε₂, smoothed by 0.1 eV, has peaks of 9.1 at 4.7 eV and 9.1 at 7.3 eV."]}, "run_times": {"this_property": ["Our DFT code, HSE06 single point with band energies (12 atoms, 36 k-points, bands at 5 k-points): 69 s on 16 vCPUs (Intel Xeon).", "Our DFT code, r²SCAN single point with independent-particle optics (12 atoms, 4×4×4 k-mesh, 114 bands, k·p interpolation between the k-points): 2.3 min on 4 vCPUs (Intel Xeon).", "Our DFT code, r²SCAN single point with independent-particle optics (12 atoms, 4×4×4 k-mesh, 1 k-point for the optics, 39 empty bands): 39 s on 4 vCPUs (Intel Xeon).", "Together these used 30 vCPU-minutes."]}}